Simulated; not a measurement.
{"formula": "Mn2AlC", "space_group": "R3m", "property": "orbital make-up of the electronic states", "method": {"name": "r²SCAN, with Löwdin's projections of the states", "program": "our DFT code", "known_error": "In our tests on 61 crystals, our DFT code and VASP agreed within 0.05 eV on a centre and 1 point on a share nine times in ten, but another choice of orbitals often changes a share by 10 to 60% of itself, and typically moves a centre by 0.1 eV, or by 0.3 for an early metal's d and 0.7 for a metal's p."}, "notes": ["Our DFT code projects the states on free atoms' orbitals, made orthogonal by Löwdin's method, and our own script averages over energy, so counts and shares are approximate.", "A shell's centre is the mean energy of the middle 80% of its filled states, over all its element's atoms, and its marks are the means around their 10% and 90% points. Its count includes its share of the bonds, so a formally empty shell has one too.", "Energies are from the Fermi level, and states are counted down to −12 eV, or −17 for Al 3p and C 2p. A shell may have gaps between its marks, so its centre is a mean and needn't be a level. Weight in a distant band can pull a mark far out, and the centre too.", "Densities of states are of both spins, and are converged to about 5%, except beside narrow peaks and in dips. Those at the Fermi level are averaged over about 0.1 eV, so beside a steep edge they take in its tail.", "The rest of the states lies in shells that aren't named, such as most elements' outer s, or in no orbital, as between the atoms. Most metals' empty p shells aren't projected on, so their neighbours' counts and shares take in part of that weight.", "The remaining notes are on the crystal's structure and ground state.", "r²SCAN can give a metal moments that are too large, or that the real one lacks, and can choose the wrong order."], "caution": "The crystal's structure or ground state is in some doubt; see the notes after the results.", "structure": {"cell": {"a": 2.849, "c": 19.227}, "sites": [["Mn", "3a", 0, 0, 0], ["Mn", "3a", 0, 0, 0.2199], ["Al", "3a", 0, 0, 0.4435], ["C", "3a", 0, 0, 0.6103]], "relaxed_in": "r²SCAN", "starting_structure": "a calculated one from the Alexandria database"}, "values": {"filled_shells": {"Mn 3d": {"electrons_per_atom": 5.7, "centre_eV": -2.74, "lower_mark_eV": -5.6, "upper_mark_eV": -0.8}, "Al 3p": {"electrons_per_atom": 2.4, "centre_eV": -3.88, "lower_mark_eV": -7.9, "upper_mark_eV": -1.0}, "C 2p": {"electrons_per_atom": 3.4, "centre_eV": -5.29, "lower_mark_eV": -7.1, "upper_mark_eV": -3.0}}, "states_at_the_fermi_level_per_eV_per_atom": 0.35, "mean_states_per_eV_per_atom_in_ranges_from_the_fermi_level": {"−1.5 to 0 eV": 0.57, "−0.3 to 0 eV": 0.45, "0 to 0.3 eV": 0.24, "0 to 1.5 eV": 0.41}, "shares_at_the_fermi_level_percent": {"Mn 3d": 81, "Al 3p": 8, "C 2p": 3, "the rest": 8}, "states_at_the_fermi_level_per_eV_per_atom_of_its_element": {"Mn 3d": 0.57, "Al 3p": 0.11, "C 2p": 0.042}}, "ground_state": {"method": "r²SCAN", "program": "our DFT code", "energy_above_hull_meV_per_atom": 24, "magnetic_order": "antiferromagnetic"}, "notes_on_the_results": {"notes": ["Within 1.5 eV of the Fermi level the density of states, per eV and atom and averaged over about 0.1 eV, is highest (0.85) at −1.30 eV. It stays above half of that from −2.68 to −0.58 eV, which reaches beyond those 1.5 eV. Within 1.5 eV of the Fermi level it is lowest (0.19) at +1.40 eV.", "The remaining notes are on the crystal's structure and ground state.", "The crystal lies 24 meV per atom above another structure of this formula, one built by analogy with a form of Cr₂AlC, in space group P6_3/mmc."]}, "run_times": {"this_property": ["Our DFT code, r²SCAN single point with density of states (8 atoms, 14×14×14 k-mesh, 26×26×26 k-mesh for the density of states, spin-polarised): 72 s on 16 vCPUs (AMD EPYC)."]}}